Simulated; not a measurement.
{"formula": "RuAsTe", "space_group": "P2_1/c", "property": "point defect", "of": {"defect": "interstitial H"}, "method": {"name": "DD-RSH-CAM supercell at one k-point, with the atoms held where r²SCAN left them after a search in PBEsol, and corrected for its size", "program": "VASP 6.6.1, with our DFT code for the band gap and the permittivities, our DFT code for the step to the valence-band top, and pydefect 0.10.1 for the correction", "known_error": "Hydrogen's levels were 0.13 eV from measured ones on average in eight semiconductors. Any check of this hybrid's levels against measurement, here or in the notes, used r²SCAN's step from the supercell's highest filled level to the valence-band top. None was repeated with the hybrid's own step, which is used here. That step is calculated in our DFT code, and is taken to be the same in VASP."}, "notes": ["Charges from +1 to −1 were calculated, in a supercell of 48 atoms whose images lie 9.5 Å apart. There, at one mean-value k-point, away from Γ, VASP relaxed 14 defect structures with PBEsol, and then, with r²SCAN, the best at each charge that the defect held. A relaxation stops, often at its first step in the second functional, once it is predicted to gain under 4 meV more in the first or 8 meV in the second, and that gain is counted. One that runs out of steps may have up to 50 meV left. The size correction (after Kumagai and Oba) uses a static permittivity of 23 to 28 by axis.", "Only its likeliest places were calculated, so a lower one may have been missed. Only the nearest neighbours are listed, so longer bonds may be left out."], "caution": "Some of these results are doubtful; see the notes after them.", "structure": {"cell": {"a": 6.396, "b": 6.327, "c": 6.439, "beta": 113.39}, "sites": [["Ru", "4e", 0.215, 0.009, 0.2056], ["As", "4e", 0.1462, 0.1436, 0.8309], ["Te", "4e", 0.344, 0.6247, 0.134]], "relaxed_in": "r²SCAN", "starting_structure": "a calculated one from the Materials Project"}, "values": {"host_band_gap_eV": 1.56, "stable_charges": [1, 0, -1], "transition_levels": [{"charges": "+1/0", "above_valence_band_eV": null, "below_conduction_band_eV": null}, {"charges": "0/-1", "above_valence_band_eV": null, "below_conduction_band_eV": null}]}, "ground_state": {"method": "r²SCAN", "program": "our DFT code", "energy_above_hull_meV_per_atom": 0, "magnetic_order": "none"}, "notes_on_the_results": {"notes": ["VASP then ran DD-RSH-CAM on three of the defect's structures and on the perfect cell, with the atoms held. Those are the states that were stable in r²SCAN or might become so, and the hybrid hasn't tested any other charge. The valence-band top is the perfect cell's highest level, moved by DD-RSH-CAM's own step from its k-point to the true top, and the gap of 1.6 eV is DD-RSH-CAM's by our DFT code. These values leave out spin–orbit coupling, which narrows the ground state's gap by 0.04 eV. The step from the perfect cell's highest filled level to the valence-band top is 0.16 eV, by two DD-RSH-CAM runs in our DFT code on r²SCAN's structures: the perfect supercell at its one k-point, and the crystal's own cell on a k-mesh. Having only one k-point shifts that level, usually downwards through the exact exchange, and counting the step from it cancels that error. DD-RSH-CAM's share of exact exchange falls from 100% at short range to 6% at long range, which is the inverse of the crystal's electronic permittivity, and is half way between at 0.3 Å. Where a band edge is made of d levels whose shell isn't full, DD-RSH-CAM's gap can be far too wide: by 1 to 3 eV in the monoxides from MnO to NiO (Liu et al., 2020, J. Phys.: Condens. Matter 32, 015502). In our tests it is 0.7 eV too wide in TiO₂, whose shell is empty, and in LiCoO₂, whose cobalt has no moment, it is 6.5 eV where HSE06 gives 4.2.", "A carrier is widely spread in the hybrid. In so small a cell its exchange with itself and the size correction then make its level too deep, so that isn't settled.", "As the Fermi level rises through the gap, the defect's charge goes from +1 to 0, then −1. (+1/0) isn't settled, and came out 1.37 eV above the valence-band top and 0.19 eV below the conduction-band bottom. (0/−1) isn't settled, and came out 1.55 eV above the valence-band top and 0.01 eV below the conduction-band bottom.", "Counting from the valence-band top, the study from r²SCAN's energies, in HSE06's gap of 1.6 eV, has (+1/0) shallow, about 0.02 eV from the conduction-band bottom by a hydrogen-like model.", "At a charge of +1, it has 2 Ru at 1.73 to 1.82 Å. At a charge of 0, with one unpaired electron and 46% of the atoms' spin on three Ru, it has 2 Ru at 1.73 to 1.82 Å. At a charge of −1, it has 1 As at 1.53 Å.", "At a charge of 0 a carrier has a wide orbital, which in so small a cell gains up to 0.11 eV too much by exchange with itself, so it may be bound that much less.", "The remaining notes are on the crystal's structure and ground state.", "Without spin–orbit coupling, a narrow gap in r²SCAN of a compound of Sb, Te, Hg or Tl can be too wide as well as too narrow."]}, "run_times": {"this_property": ["Our DFT code, r²SCAN DFPT permittivity and Born charges with their ground state (12 atoms, 96 k-points, further k-points of its own for the field's response): 57 s on 16 vCPUs (AMD EPYC).", "Our DFT code, RPA@r²SCAN dielectric matrix at one q-point with its ground state (12 atoms, 4 k-points, 998 empty bands, 150 eV screening cutoff): 47 s on 16 vCPUs (Intel Xeon).", "Our DFT code, DD-RSH-CAM single point (12 atoms, 72 k-points): 2.7 min on 16 vCPUs (Intel Xeon).", "Our DFT code, DD-RSH-CAM's screened stand-in single point with band energies (12 atoms, 72 k-points, bands at 6 k-points): 5.0 min on 16 vCPUs (Intel Xeon).", "Our DFT code, r²SCAN single point (12 atoms, 40 k-points): 11 s on 4 vCPUs (Intel Xeon 6975P-C).", "Our DFT code, HSE06 single point with band energies (12 atoms, 72 k-points, bands at 6 k-points): 6.1 min on 16 vCPUs (Intel Xeon).", "Our DFT code, r²SCAN single point with band energies (12 atoms, 80 k-points, bands at 4 k-points): 11 s on 4 vCPUs (Intel Xeon).", "Our DFT code, r²SCAN DFPT Γ-point phonons, permittivity and Born charges with their ground state (12 atoms, 96 k-points, further k-points of its own for the field's response): 6 s on one H100 GPU.", "pydefect, finite-size charge corrections, 16 runs: 2 to 3 s each on 4 vCPUs, summing to 38 s.", "Our DFT code, DD-RSH-CAM single point of the perfect supercell for the step to the valence-band top (48 atoms, 1 k-point): 31 s on 16 vCPUs (Intel Xeon).", "Our DFT code, DD-RSH-CAM single point with band edges for the step to the valence-band top (12 atoms, 100 k-points): 34 s on 16 vCPUs (Intel Xeon).", "Its runs, timed or not, include those on the perfect crystal, and the semilocal search for the defect's structures."]}}